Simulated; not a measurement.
{"series": "Loss of C2H4 from Hf(C2H4)Z4 as a neutral molecule, in the gas", "what_changes": "the ligand Z, which stays", "about": "These values are gathered from the members' own records, and the series may have further members that aren't given here. A pair of members is compared in the methods that have both. The methods disagree on it if two put it in opposite orders, each by more than any stated margin, and it's otherwise too close to tell if one is within that margin. Signs are counted likewise. A percentage is null where the mean size is within the margin. Agreement between methods doesn't show that they're right.", "quantities": [{"quantity": "the reaction's enthalpy at 298 K, in kJ/mol", "methods_and_checks": ["Single points, in Gaussian bases, on PBE0-D3(BJ) structures, with shared vibrational and spin–orbit terms. CCSD(T) is in a triple-zeta basis, with MP2's correction to quadruple zeta. A member may never have been made. The check that follows covers only the members that are marked as within it. On 25 measured binding enthalpies of neutral ligands (mostly CO on transition metals, and amines and ethers on group 13), ωB97M-V is off by a mean of 13 kJ/mol (12%), and misses the marks that were set beforehand."], "members": [{"member": "HfF4(C2H4) (Z = F)", "ωB97M-V": 33.0, "PBE0-D3(BJ)": 29.4, "r²SCAN-D4": 32.3, "ωB97M(2)": 33.2, "CCSD(T)": 29.8}, {"member": "HfCl4(C2H4) (Z = Cl)", "ωB97M-V": 19.0, "PBE0-D3(BJ)": 18.6, "r²SCAN-D4": 15.3, "ωB97M(2)": 18.4, "CCSD(T)": 14.9}, {"member": "Hf(NMe2)4(C2H4) (Z = NMe2, dimethylamido)", "note": "In the lowest form found, C2H4 is only loosely held, over 1.3 times the sum of the covalent radii from the centre.", "ωB97M-V": 12.7, "PBE0-D3(BJ)": 13.1, "r²SCAN-D4": 10.9, "ωB97M(2)": 11.6, "CCSD(T)": 12.5}, {"member": "Hf(OMe)4(C2H4) (Z = OMe, methoxo)", "note": "In the lowest form found, C2H4 is only loosely held, over 1.3 times the sum of the covalent radii from the centre.", "ωB97M-V": 11.5, "PBE0-D3(BJ)": 10.9, "r²SCAN-D4": 10.8, "ωB97M(2)": 9.6, "CCSD(T)": 10.3}], "agreement": {"margin": 4.0, "all methods": {"on_each_member's_sign": {"agree": 4, "disagree": 0}, "on_each_pair's_order": {"agree": 4, "disagree": 0, "too_close_to_tell": 2}}, "PBE0-D3(BJ) against ωB97M-V": {"on_each_member's_sign": {"agree": 4, "disagree": 0}, "on_each_pair's_order": {"agree": 5, "disagree": 0, "too_close_to_tell": 1}, "mean_difference": -1.05, "mean_absolute_difference_as_percent_of_the_mean_size": 6.6, "mean_absolute_difference_in_changes_between_members_as_percent_of_their_mean_size": 17.2}, "r²SCAN-D4 against ωB97M-V": {"on_each_member's_sign": {"agree": 4, "disagree": 0}, "on_each_pair's_order": {"agree": 5, "disagree": 0, "too_close_to_tell": 1}, "mean_difference": -1.73, "mean_absolute_difference_as_percent_of_the_mean_size": 9.1, "mean_absolute_difference_in_changes_between_members_as_percent_of_their_mean_size": 14.3}, "ωB97M(2) against ωB97M-V": {"on_each_member's_sign": {"agree": 4, "disagree": 0}, "on_each_pair's_order": {"agree": 5, "disagree": 0, "too_close_to_tell": 1}, "mean_difference": -0.85, "mean_absolute_difference_as_percent_of_the_mean_size": 5.0, "mean_absolute_difference_in_changes_between_members_as_percent_of_their_mean_size": 9.6}, "CCSD(T) against ωB97M-V": {"on_each_member's_sign": {"agree": 4, "disagree": 0}, "on_each_pair's_order": {"agree": 4, "disagree": 0, "too_close_to_tell": 2}, "mean_difference": -2.17, "mean_absolute_difference_as_percent_of_the_mean_size": 11.4, "mean_absolute_difference_in_changes_between_members_as_percent_of_their_mean_size": 19.4}}}]}